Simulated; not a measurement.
{"material": "amorphous SiO₂/largely crystalline HfO₂ with an oxide layer of 75% Li and 25% Pb", "family": "dipole layers between amorphous silica and largely crystalline hafnia", "design": {"dopant": "Li", "codopant": "Pb", "share": 25}, "added_cations_1e14_per_cm2": {"Li": 5.44, "Pb": 1.81}, "method": "Learned potentials made this structure. NEP89 quenched the two films, and PET-MAD relaxed them, and then, with every mass set to 25 u, melted the middle of the stack at 5000 K, held it at 3200 K for 4.5 ps, cooled it to 1400 K in 9 ps and then to 100 K, and relaxed it. r²SCAN at 500 eV (PAW, Γ point, dipole correction) then relaxed it for up to 12 steps, towards 0.12 eV/Å. Atoms tagged 0 stayed where the potentials put them, and those tagged 2 moved as one body. The undoped stacks' and crystalline oxides' values were calculated beforehand in the DFT code, with the same PAW files. A threshold shift is the vacuum step of a blank, which is the same stack with a layer of HfO₂, less this stack's.", "check_against_measurements": "This method missed its check: for six elements, differences between mean shifts were 0.32 V off, where 0.25 was allowed and predicting no change gives 0.44. That supports a large change's direction, and not its size. The other quantities are unchecked. No measured shift was compared for Li. No measured shift was compared for Pb.", "limits": "There is no silicon channel, gate metal or fixed charge, and the layer was put at the interface by hand. The potentials have no explicit long-range electrostatics. PET-MAD's energies favour large dipoles more than r²SCAN's do, so it probably exaggerates differences between layers. The slab's free faces can set its gap. The melt's height is fixed by an assumed volume for each oxide, which the added thickness mostly repeats.", "note": "This is one small glass. Its step scatters from glass to glass by 0.6 to 1.2 V, depending on the layer, so only the mean of many is a prediction. A state's shares are as the DFT code divides it among the atoms, and another division would give other shares.", "zero_of_the_shifts": "The blank only adds HfO₂ to HfO₂, which should shift nothing, yet its vacuum step lies 0.26 ± 0.05 V from that of the stack with no layer, for an unknown cause. So the zero of these shifts is unsure by about that much, and those from the blank were mostly more negative than the measured ones.", "threshold_shift_of_all_cells_V": {"mean": -0.996, "standard_error": 0.079, "cells": 126, "mean_from_the_stack_with_no_layer": -0.726}, "r2SCAN": {"vacuum_step_hafnia_less_silica_eV": 0.741, "slab_gap_eV": 3.246, "highest_filled_state_shares": {"O": 0.96, "Si": 0.0, "Hf": 0.04, "Li": 0.0, "Pb": 0.0}, "lowest_empty_state_shares": {"O": 0.59, "Si": 0.4, "Hf": 0.0, "Li": 0.01, "Pb": 0.0}, "threshold_shift_V": -2.007, "largest_force_left_eV_per_angstrom": 0.073, "dopants": {"Li": {"effective_coordination_number": 2.98, "oxygen_bond_angstrom": 1.95, "share_of_its_oxygens_on_Si": 0.71, "share_of_its_oxygens_on_Hf": 0.35}, "Pb": {"effective_coordination_number": 3.66, "oxygen_bond_angstrom": 2.403, "share_of_its_oxygens_on_Si": 0.43, "share_of_its_oxygens_on_Hf": 0.71}}, "Si_O_Si_bridges": 41, "oxygens_on_one_Si": 15, "O_O_bonds": 0}, "structure_from_the_learned_potentials": {"cell_angstrom": [10.5, 10.5, 28.0], "elements": "O O Si O O O O O O Si Si O Si Si Si O O O Si O O O Si O O O Si Si O O Si O O O Si O Si O O Si O O O O O Si O Si O Si Si O O Si Si Si O O O O O Si O O O O Si Si O O O O Hf O O Hf Hf O O Hf O O O Hf O O O O O O O O O Hf O O O Hf Hf O O Hf O Hf O O Hf O Hf O Hf O O O Hf O Hf Hf O O O O O Hf Hf O Hf Hf Hf Hf O O O O O O Hf O O O O Hf O O Li Li Li O O Li O Li Pb O Pb O Li", "tags": "0111101110000010111110111110000101101110001000100110001101101110110101012112212111112221121122221122211112222121211112222211211211111122112222221111111111111", "positions_angstrom": [[4.499, 5.243, 8.083], [1.296, 1.444, 12.024], [5.321, 4.066, 11.672], [7.541, 9.554, 11.827], [1.088, 5.476, 12.11], [5.368, 9.921, 7.912], [4.308, 4.24, 12.873], [10.013, 8.637, 12.366], [2.312, 7.649, 11.167], [0.792, 3.009, 8.733], [7.914, 2.068, 6.459], [8.447, 5.785, 8.592], [2.76, 0.124, 5.718], [0.438, 2.083, 5.948], [9.174, 6.605, 9.866], [2.792, 8.955, 5.305], [6.989, 8.852, 16.455], [8.831, 8.202, 9.958], [1.547, 6.218, 10.809], [6.322, 5.286, 11.551], [8.389, 2.674, 15.871], [0.823, 3.657, 5.564], [3.432, 8.798, 11.13], [5.995, 0.996, 9.912], [8.727, 5.932, 11.292], [9.346, 2.393, 12.342], [2.768, 0.912, 12.428], [3.788, 9.513, 8.106], [1.086, 4.467, 8.014], [6.609, 2.054, 5.454], [2.963, 7.455, 6.136], [4.712, 3.79, 10.197], [4.731, 3.863, 5.828], [6.154, 2.647, 11.965], [3.573, 4.391, 9.221], [4.02, 1.155, 5.3], [1.78, 8.752, 16.249], [0.291, 6.477, 9.777], [4.952, 8.418, 11.51], [8.201, 5.135, 7.135], [9.337, 1.757, 5.706], [6.716, 5.608, 6.566], [10.481, 2.626, 10.02], [8.079, 3.522, 7.163], [2.84, 0.066, 7.338], [6.01, 0.874, 8.328], [2.534, 3.037, 9.082], [5.057, 2.26, 5.986], [9.622, 5.495, 6.365], [10.266, 1.605, 11.357], [5.438, 1.318, 11.381], [3.342, 8.028, 7.613], [1.396, 0.926, 5.258], [5.08, 5.308, 6.554], [8.288, 1.023, 15.978], [7.51, 5.973, 12.395], [7.493, 1.018, 7.649], [2.755, 9.793, 12.237], [1.873, 10.339, 16.675], [1.676, 6.366, 6.153], [2.723, 5.52, 9.938], [6.193, 8.865, 12.558], [9.712, 0.189, 10.762], [4.261, 6.503, 5.755], [3.423, 9.64, 9.691], [7.96, 5.102, 13.688], [0.707, 5.04, 6.502], [9.047, 9.241, 11.247], [0.707, 1.94, 7.53], [3.386, 1.253, 13.87], [5.08, 1.998, 7.599], [5.598, 0.203, 12.515], [9.044, 4.724, 21.203], [9.216, 6.62, 15.975], [4.631, 4.133, 16.911], [3.793, 2.138, 22.308], [7.293, 2.138, 22.31], [3.216, 8.055, 16.517], [5.542, 6.087, 22.683], [0.318, 0.057, 18.158], [8.322, 7.492, 18.466], [10.456, 4.099, 14.353], [0.669, 8.241, 17.441], [5.287, 0.592, 14.624], [0.289, 8.861, 20.927], [9.046, 3.282, 22.732], [3.792, 8.86, 20.924], [2.1, 10.072, 19.124], [4.614, 10.41, 16.337], [3.797, 6.138, 20.724], [2.56, 4.322, 15.081], [10.314, 1.946, 18.042], [7.287, 8.859, 20.925], [9.037, 9.973, 21.21], [7.291, 6.14, 20.724], [9.038, 0.838, 22.682], [2.579, 2.133, 18.006], [9.983, 6.665, 17.766], [5.54, 9.976, 21.213], [7.297, 3.61, 20.916], [2.042, 3.28, 22.726], [0.26, 3.697, 18.646], [5.394, 9.845, 19.022], [6.376, 2.894, 17.039], [9.148, 4.907, 19.078], [0.293, 6.141, 20.723], [5.545, 4.726, 21.201], [5.542, 0.842, 22.689], [0.29, 7.383, 22.313], [7.352, 4.702, 17.002], [3.791, 7.384, 22.313], [5.6, 7.225, 17.978], [9.037, 8.528, 22.737], [5.585, 4.604, 19.172], [4.442, 4.461, 14.878], [5.131, 6.284, 15.088], [6.97, 5.939, 18.557], [0.291, 2.137, 22.306], [2.041, 6.084, 22.679], [3.795, 3.608, 20.914], [2.041, 0.838, 22.68], [0.289, 0.89, 20.723], [7.001, 7.418, 12.859], [7.236, 9.444, 18.27], [7.288, 7.384, 22.314], [1.113, 8.463, 14.819], [3.797, 3.602, 18.601], [2.041, 9.972, 21.208], [8.958, 4.669, 15.404], [5.179, 7.993, 16.016], [9.603, 0.126, 16.227], [5.543, 9.022, 14.13], [2.043, 4.578, 19.084], [9.088, 9.951, 19.014], [3.799, 0.89, 20.725], [2.041, 8.527, 22.735], [3.71, 0.428, 18.136], [0.094, 4.776, 17.008], [7.288, 0.89, 20.726], [0.293, 3.61, 20.912], [5.538, 8.531, 22.742], [2.045, 4.724, 21.201], [9.041, 6.086, 22.681], [5.544, 3.284, 22.728], [4.128, 7.543, 19.271], [1.276, 8.483, 12.91], [3.149, 1.366, 9.476], [7.291, 0.955, 17.305], [3.8, 1.477, 11.252], [10.014, 4.299, 12.468], [5.599, 2.595, 15.192], [1.432, 5.212, 13.873], [9.229, 8.668, 14.632], [7.413, 0.647, 14.643], [1.307, 2.53, 15.29], [5.104, 2.02, 18.377], [7.818, 2.076, 13.236]]}, "structure_after_r2SCAN": {"cell_angstrom": [10.5, 10.5, 28.0], "elements": "O O Si O O O O O O Si Si O Si Si Si O O O Si O O O Si O O O Si Si O O Si O O O Si O Si O O Si O O O O O Si O Si O Si Si O O Si Si Si O O O O O Si O O O O Si Si O O O O Hf O O Hf Hf O O Hf O O O Hf O O O O O O O O O Hf O O O Hf Hf O O Hf O Hf O O Hf O Hf O Hf O O O Hf O Hf Hf O O O O O Hf Hf O Hf Hf Hf Hf O O O O O O Hf O O O O Hf O O Li Li Li O O Li O Li Pb O Pb O Li", "tags": "0111101110000010111110111110000101101110001000100110001101101110110101012112212111112221121122221122211112222121211112222211211211111122112222221111111111111", "positions_angstrom": [[4.499, 5.243, 8.083], [1.181, 1.452, 11.889], [5.276, 4.153, 11.626], [7.422, 9.598, 11.737], [1.023, 5.429, 12.015], [5.368, 9.921, 7.912], [4.271, 4.429, 12.802], [9.903, 8.71, 12.294], [2.231, 7.67, 11.154], [0.792, 3.009, 8.733], [7.914, 2.068, 6.459], [8.447, 5.785, 8.592], [2.76, 0.124, 5.718], [0.438, 2.083, 5.948], [9.135, 6.652, 9.852], [2.792, 8.955, 5.305], [6.823, 9.042, 16.341], [8.751, 8.24, 9.889], [1.496, 6.236, 10.761], [6.299, 5.341, 11.38], [8.186, 2.832, 15.783], [0.823, 3.657, 5.564], [3.341, 8.826, 11.115], [5.986, 1.049, 9.898], [8.696, 6.014, 11.294], [9.244, 2.434, 12.273], [2.661, 0.978, 12.322], [3.788, 9.513, 8.106], [1.086, 4.467, 8.014], [6.609, 2.054, 5.454], [2.963, 7.455, 6.136], [4.661, 3.8, 10.172], [4.731, 3.863, 5.828], [6.047, 2.708, 11.961], [3.535, 4.41, 9.208], [4.02, 1.155, 5.3], [1.595, 8.902, 16.204], [0.249, 6.537, 9.73], [4.854, 8.439, 11.472], [8.201, 5.135, 7.135], [9.337, 1.757, 5.706], [6.716, 5.608, 6.566], [10.384, 2.661, 9.956], [8.079, 3.522, 7.163], [2.84, 0.066, 7.338], [6.01, 0.874, 8.328], [2.504, 3.038, 9.089], [5.057, 2.26, 5.986], [9.622, 5.495, 6.365], [10.141, 1.635, 11.277], [5.341, 1.392, 11.328], [3.342, 8.028, 7.613], [1.396, 0.926, 5.258], [5.08, 5.308, 6.554], [8.078, 1.187, 15.89], [7.407, 6.043, 12.324], [7.493, 1.018, 7.649], [2.666, 9.848, 12.19], [1.665, 10.509, 16.541], [1.676, 6.366, 6.153], [2.684, 5.569, 9.873], [6.081, 8.936, 12.507], [9.571, 0.238, 10.66], [4.261, 6.503, 5.755], [3.363, 9.656, 9.666], [7.746, 5.141, 13.617], [0.707, 5.04, 6.502], [8.93, 9.292, 11.177], [0.707, 1.94, 7.53], [3.263, 1.39, 13.744], [5.08, 1.998, 7.599], [5.48, 0.254, 12.432], [8.762, 4.99, 21.076], [9.023, 6.795, 15.856], [4.421, 4.309, 16.813], [3.511, 2.404, 22.182], [7.011, 2.404, 22.184], [3.019, 8.238, 16.61], [5.26, 6.353, 22.556], [0.051, 0.228, 18.028], [8.132, 7.675, 18.353], [10.267, 4.243, 14.29], [0.426, 8.446, 17.357], [5.151, 0.745, 14.518], [0.007, 9.127, 20.8], [8.764, 3.548, 22.606], [3.51, 9.126, 20.797], [1.841, 10.339, 18.995], [4.414, 10.518, 16.179], [3.515, 6.404, 20.598], [2.39, 4.488, 14.954], [10.118, 2.132, 17.886], [7.005, 9.125, 20.798], [8.755, 10.239, 21.083], [7.009, 6.406, 20.598], [8.756, 1.104, 22.556], [2.379, 2.349, 17.737], [9.773, 6.844, 17.664], [5.258, 10.242, 21.086], [7.015, 3.876, 20.79], [1.76, 3.546, 22.599], [-0.012, 3.866, 18.565], [5.107, 10.052, 18.885], [6.157, 3.057, 16.961], [8.862, 5.11, 18.957], [0.011, 6.407, 20.596], [5.263, 4.992, 21.075], [5.26, 1.108, 22.562], [0.008, 7.649, 22.186], [7.122, 4.878, 16.886], [3.509, 7.65, 22.186], [5.471, 7.514, 17.914], [8.755, 8.794, 22.61], [5.318, 4.853, 19.041], [4.269, 4.657, 14.812], [4.88, 6.503, 15.039], [6.768, 6.119, 18.454], [0.009, 2.403, 22.18], [1.759, 6.35, 22.552], [3.513, 3.874, 20.788], [1.759, 1.104, 22.553], [0.007, 1.156, 20.597], [6.886, 7.48, 12.795], [6.974, 9.57, 18.186], [7.006, 7.65, 22.187], [0.987, 8.538, 14.763], [3.554, 3.782, 18.49], [1.759, 10.238, 21.081], [8.772, 4.809, 15.345], [4.976, 8.214, 15.96], [9.396, 0.289, 16.128], [5.427, 9.126, 14.057], [1.772, 4.735, 18.958], [8.811, 10.175, 18.889], [3.517, 1.156, 20.599], [1.759, 8.793, 22.609], [3.458, 0.609, 17.96], [-0.156, 4.942, 16.928], [7.006, 1.156, 20.6], [0.011, 3.876, 20.786], [5.256, 8.797, 22.615], [1.763, 4.99, 21.075], [8.759, 6.352, 22.554], [5.262, 3.55, 22.601], [3.87, 7.849, 19.108], [1.143, 8.615, 12.893], [3.046, 1.308, 9.391], [7.048, 1.109, 17.184], [3.706, 1.514, 11.145], [9.929, 4.319, 12.406], [5.396, 2.744, 15.114], [1.222, 5.368, 13.828], [9.05, 8.816, 14.575], [7.256, 0.813, 14.522], [1.17, 2.664, 15.227], [4.859, 2.204, 18.273], [7.704, 2.291, 13.207]]}, "run_times": ["melt and quench of 2 cells with the learned potential PET-MAD, 64 runs (157 atoms): 3,296 to 5,521 s each on 4 vCPUs (AMD EPYC, Intel Xeon).", "r²SCAN relaxation, 126 runs (157 atoms): 100 to 691 s each on 16 vCPUs (AMD EPYC, Intel Xeon).", "HSE06 single point, 4 runs (157 atoms): 333 to 671 s each on 16 vCPUs (AMD EPYC, Intel Xeon)."]}